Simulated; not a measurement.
{"formula": "GePN3", "space_group": "P2_1", "property": "orbital make-up of the electronic states", "method": {"name": "r²SCAN, with Löwdin's projections of the states", "program": "our DFT code", "known_error": "In our tests on 61 crystals, our DFT code and VASP agreed within 0.05 eV on a centre and 1 point on a share nine times in ten, but another choice of orbitals often changes a share by 10 to 60% of itself, and typically moves a centre by 0.1 eV, or by 0.3 for an early metal's d and 0.7 for a metal's p."}, "notes": ["Our DFT code projects the states on free atoms' orbitals, made orthogonal by Löwdin's method, and our own script averages over energy, so counts and shares are approximate.", "A shell's centre is the mean energy of the middle 80% of its filled states, over all its element's atoms, and its marks are the means around their 10% and 90% points. Its count includes its share of the bonds, so a formally empty shell has one too.", "What a shell has below the lowest energy that is counted, as in the 2s bands of N, O and F, is left out, so its count can be short.", "Energies are from the valence-band top, and states are counted down to −12 eV, or −17 for Ge 4s. A shell may have gaps between its marks, so its centre is a mean and needn't be a level. Weight in a distant band can pull a mark far out, and the centre too.", "The shares of the highest filled and the lowest empty state are means over any states that are degenerate with them. Those within 0.3 eV can differ, since a flatter band nearby can outweigh that state.", "The remaining notes are on the crystal's structure and ground state.", "The gap in r²SCAN is typically 20 to 30% too narrow, by our tests."], "caution": "Some of these results are doubtful; see the notes after them.", "structure": {"cell": {"a": 5.356, "b": 4.762, "c": 5.384, "beta": 119.51}, "sites": [["Ge", "2a", 0.1813, 0, 0.1927], ["P", "2a", 0.4927, 0.511, 0.1578], ["N", "2a", 0.1746, 0.633, 0.0823], ["N", "2a", 0.2664, 0.0923, 0.5392], ["N", "2a", 0.4295, 0.1683, 0.0763]], "relaxed_in": "r²SCAN", "starting_structure": "a calculated one, made by putting other elements into a structure from the Materials Project or the Crystallography Open Database and relaxing it with the learned potential PET-OMat"}, "values": {"filled_shells": {"Ge 4s": {"electrons_per_atom": 0.8, "centre_eV": -10.26, "lower_mark_eV": -16.4, "upper_mark_eV": -5.8}, "Ge 4p": {"electrons_per_atom": 1.3, "centre_eV": -5.28, "lower_mark_eV": -8.4, "upper_mark_eV": -2.1}, "P 3p": {"electrons_per_atom": 1.4, "centre_eV": -6.48, "lower_mark_eV": -9.7, "upper_mark_eV": -2.4}, "N 2p": {"electrons_per_atom": 4.4, "centre_eV": -3.65, "lower_mark_eV": -8.8, "upper_mark_eV": -0.5}}, "shares_within_0.3_eV_of_the_valence_band_top_percent": {"N 2p": 91, "Ge 4p": 1, "P 3p": 1, "Ge 4s": 1, "the rest": 6}, "shares_within_0.3_eV_of_the_conduction_band_bottom_percent": {"Ge 4s": 27, "P 3p": 15, "N 2p": 12, "Ge 4p": 10, "the rest": 36}, "shares_of_the_highest_filled_state_percent": {"N 2p": 91, "P 3p": 1, "Ge 4p": 1, "Ge 4s": 1, "the rest": 7}, "shares_of_the_lowest_empty_state_percent": {"Ge 4s": 40, "N 2p": 10, "the rest": 50}}, "ground_state": {"method": "r²SCAN", "program": "our DFT code", "energy_above_hull_meV_per_atom": 24, "magnetic_order": "none"}, "notes_on_the_results": {"notes": ["The rest of the states lies in shells that aren't named, such as most elements' outer s, or in no orbital, as between the atoms. At the lowest empty state it is so large that the named shells are a poor description."]}, "run_times": {"this_property": ["Our DFT code, r²SCAN single point with density of states (10 atoms, 6×6×6 k-mesh, 12×12×12 k-mesh for the density of states): 34 s on 16 vCPUs (AMD EPYC)."]}}